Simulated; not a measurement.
{"formula": "FrCmPo2", "space_group": "R-3m", "property": "electric field gradients and quadrupole couplings", "method": {"name": "r²SCAN+rVV10", "program": "dft", "known_error": "In our tests on 74 crystals, none a known magnet or with a U, 83 quadrupole couplings lay typically 10% from the measured ones, but small ones can be far off, and in four salts with nearly degenerate d orbitals Fe's Mössbauer splittings were mostly 1.6 to 3 times too large."}, "notes": ["The gradients are for atoms at rest. Vzz is the tensor's principal value of largest size.", "Spin–orbit coupling is left out, which can move the gradients at and beside Cm and Po. In our tests it moved some heavy elements' by next to nothing, and Bi's in Bi₂Se₃ by over half.", "We haven't compared a gradient at Fr and Po with measurement, so the known error doesn't cover it.", "The gradients are those of the magnetic state, whose order, uneven filling of the orbitals or slight distortion can give a site a gradient or an asymmetry that the structure's symmetry forbids. Where it makes a site's atoms differ, the largest is given.", "The remaining notes are on the crystal's structure and ground state.", "Nearly all the compounds of Cm, Fr and Po from which the hull is built are copies of like elements' compounds, so a missing competing phase is likelier than usual.", "The ground state's two gaps alone don't show whether spin–orbit coupling has inverted the bands.", "Without spin–orbit coupling, the gap in r²SCAN+rVV10 of a compound of Pb, Bi or Po can be far wider than the real one, as it is in PbTe and Bi₂Te₃.", "With spin–orbit coupling a gap in r²SCAN+rVV10 is usually too narrow, unless the bands are inverted, so it needn't be nearer the real one than the gap without.", "r²SCAN+rVV10 can choose the wrong magnetic order, or give one to a crystal that really has none."], "values": {"sites": {"Fr": {"Vzz_1e21_V_per_m2": -23.1, "asymmetry": 0.0, "Vzz_axis": "along c"}, "Cm": {"Vzz_1e21_V_per_m2": null}, "Po": {"Vzz_1e21_V_per_m2": 0.141, "asymmetry": 0.6}}}, "structure": {"cell": {"a": 4.683, "c": 27.659}, "sites": [["Fr", "3a", 0, 0, 0], ["Cm", "3b", 0, 0, 0.5], ["Po", "6c", 0, 0, 0.2309]], "relaxed_in": "r²SCAN+rVV10", "starting_structure": "a guess, made by putting other elements into another crystal's structure, with its cell estimated from like compounds, by learned potentials and a fit to DFT's volumes"}, "ground_state": {"method": "r²SCAN+rVV10", "program": "dft", "energy_above_hull_meV_per_atom": 0, "magnetic_order": "antiferromagnetic"}, "notes_on_the_results": {"notes": ["In 10²¹ V/m², Vzz comes out as +2.22 (asymmetry 0.22) at Cm. That isn't given as a value, since the f shell may be partly filled, and this calculation can't be relied on for which of its orbitals are filled."]}, "run_times": {"this_property": ["r²SCAN+rVV10 single point with electric field gradients (8 atoms, 128 k-points, spin-polarised): 47 s on 16 vCPUs (Intel Xeon)."]}}